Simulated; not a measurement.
{"formula": "C6H8FeKN3O10", "space_group": "P2/c", "property": "Bader charges", "method": {"name": "r²SCAN+U+rVV10 (U = 2.5 eV on Fe), with Bader's analysis of the density", "program": "our DFT code", "known_error": "In our tests on over 100 crystals, our DFT code's and VASP's mean charges of an element differed by 0.01 e in the median, and by about 0.3 e at most, in perchlorates, where our DFT code's match a calculation with all the electrons."}, "notes": ["Sites are numbered by element in the order of the structure's list, and are given only where an element's atoms differ by 0.05 e or more.", "A Bader charge is not an oxidation state: in a salt it's usually smaller, and in an alloy it also counts how the atoms share the space.", "Our own script averages the atoms' charges, and gives any maximum of the density on a bond between two like atoms of a non-metal or metalloid to those atoms.", "The remaining notes are on the crystal's structure and ground state.", "In our tests on oxides, the gap in r²SCAN with a U missed measured ones by 0.5 eV on average, and was about as often too wide as too narrow.", "r²SCAN+U+rVV10 can choose the wrong magnetic order, or give one to a crystal that really has none."], "values": {"mean_charges_e": {"K": 0.89, "Fe": 1.59, "C": 1.49, "O": -1.27, "N": -1.29, "H": 0.64}, "charges_of_unlike_sites_e": {"C1": 1.76, "C2": 1.18, "C3": 1.81, "C4": 1.19, "N1": -1.34, "N2": -1.26}, "mean_basin_volumes_Å3": {"K": 18.7, "Fe": 9.3, "C": 5.8, "O": 16.9, "N": 14.2, "H": 1.7}}, "structure": {"cell": {"a": 6.964, "b": 8.782, "c": 10.101, "beta": 106.57}, "sites": [["K", "2e", 0, 0.06, 0.25], ["Fe", "2f", 0.5, 0.929, 0.25], ["C", "2f", 0.5, 0.2176, 0.25], ["C", "2f", 0.5, 0.3892, 0.25], ["C", "4g", 0.2844, 0.2952, 0.8973], ["C", "4g", 0.3972, 0.39, 0.8189], ["O", "4g", 0.1123, 0.288, 0.4363], ["O", "4g", 0.1982, 0.3631, 0.971], ["O", "4g", 0.2459, 0.0461, 0.5782], ["O", "4g", 0.2941, 0.1526, 0.8776], ["O", "4g", 0.4007, 0.149, 0.3178], ["N", "2f", 0.5, 0.6905, 0.25], ["N", "4g", 0.3911, 0.4598, 0.3212], ["H", "4g", 0.007, 0.3359, 0.468], ["H", "4g", 0.1963, 0.3646, 0.4107], ["H", "4g", 0.2053, 0.1426, 0.525], ["H", "4g", 0.2686, 0.03, 0.013]], "relaxed_in": "r²SCAN+U+rVV10 (U = 2.5 eV on Fe)", "starting_structure": "a measured one from the Crystallography Open Database"}, "ground_state": {"method": "r²SCAN+U+rVV10", "program": "our DFT code", "energy_above_hull_meV_per_atom": 115, "magnetic_order": "antiferromagnetic"}, "notes_on_the_results": {"notes": ["The basins leave out 3% of the cell, where the density is under 0.001 electrons per bohr³."]}, "run_times": {"this_property": ["Our DFT code, r²SCAN+U+rVV10 single point with Bader charges (116 atoms, 36 k-points, spin-polarised): 6.3 min on 16 vCPUs (AMD EPYC)."]}}